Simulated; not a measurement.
{"formula": "Y2FeCoSi2", "space_group": "P-4m2", "property": "relaxed structure and formation energy", "method": {"name": "r²SCAN", "program": "dft", "known_error": "On magnetic metals in our tests, it missed measured formation enthalpies by 0.08 eV per atom and volumes by 2% on average. Its competing phases and elements may have used one too. Put on one zero, their energies agreed within 0.13 meV per atom in nine of ten, but about one magnetic run in fifty ended in another state."}, "notes": ["A learned potential took the relaxation's first steps, and DFT finished it. No distortion of lower symmetry was looked for, except any that an order of spins or orbitals brings, so the crystal may be unstable against one.", "The hull is built from a list of measured and predicted phases of these elements, in the same method. Most of those were relaxed by a learned potential and then loosely by DFT, which in a few left the potential's cell as it was.", "In our tests the cohesive energies of 22 transition metals missed by 0.4 eV per atom on average, and a compound carries its elements' errors in proportion.", "The states at the Fermi level are averaged over about 0.1 eV.", "Our list of phases has no other structure of this formula, so none was compared.", "r²SCAN puts the magnetic metals Cr, Fe and Co too low in energy beside many of their compounds, so one that has been made can seem unstable, most of all where that element is among its competing phases. In our tests, the formation energies of CoSb, Co₂P, Zr₂Co, HfCo₂, FeGe, FeSi and Cr₃Si lay about 0.1 to 0.2 eV per atom above measured ones, but those of Pt's alloys with Cr or Fe (CrPt₃, FePt, FePt₃ and Fe₃Pt) lay about as far below.", "r²SCAN can give a metal moments that are too large, or that the real one lacks, and can choose the wrong order."], "values": {"formation_energy_eV_per_atom": -0.629, "energy_above_hull_meV_per_atom": 44, "cohesive_energy_eV_per_atom": 5.12, "band_gap_eV": 0.0, "states_at_fermi_level_per_eV_per_atom": 0.52, "unenhanced_sommerfeld_coefficient_mJ_per_K2_per_mol_of_atoms": 1.22, "density_g_per_cm3": 5.47, "volume_Å3_per_atom": 17.65, "magnetic_order": "ferrimagnetic", "kind_of_order_is_decided_in_this_method": true, "net_moment_μB_per_formula_unit": 0.31, "dimensions_of_bonding": 3, "is_polar": false, "nearest_neighbours_Å": {"Co–Si": 2.34, "Fe–Si": 2.34, "Y–Fe": 2.9}, "neighbours": {"Y": "2 Fe at 2.90 Å, 2 Co at 2.90 Å, 6 Si (4 at 2.98, 1 at 3.25 and 1 at 3.29 Å) and 4 Y at 3.70 Å", "Fe": "4 Si at 2.34 Å, 4 Co at 2.84 Å and 4 Y at 2.90 Å", "Co": "4 Si at 2.34 Å, 4 Fe at 2.84 Å and 4 Y at 2.90 Å", "Si": "2 Fe at 2.34 Å, 2 Co at 2.34 Å and 6 Y (4 at 2.98, 1 at 3.25 and 1 at 3.29 Å)"}, "shortest_distances_of_other_pairs_Å": {"Si–Si": 3.72}, "lowest_mixture_of_other_formulas": [{"formula": "YSi", "space_group": "Cmcm", "share_of_atoms": 0.667, "formation_energy_eV_per_atom": -0.9, "structure_is_from": "the Materials Project"}, {"formula": "FeCo", "space_group": "Pm-3m", "share_of_atoms": 0.333, "formation_energy_eV_per_atom": -0.219, "structure_is_from": "the Materials Project"}], "energy_above_that_mixture_meV_per_atom": 44}, "structure": {"cell": {"a": 4.023, "c": 6.545}, "sites": [["Y", "2g", 0, 0.5, 0.3194], ["Fe", "1a", 0, 0, 0], ["Co", "1b", 0.5, 0.5, 0], ["Si", "2g", 0, 0.5, 0.8163]], "relaxed_in": "r²SCAN", "before_relaxation": {"source": "a calculated one from the Open Quantum Materials Database", "space_group": "P-4m2", "cell": {"a": 3.956, "c": 6.596}, "sites": [["Y", "2g", 0, 0.5, 0.3201], ["Fe", "1a", 0, 0, 0], ["Co", "1b", 0.5, 0.5, 0], ["Si", "2g", 0, 0.5, 0.8159]]}}, "notes_on_the_results": {"notes": ["The formation energy is relative to hcp Y (ferromagnetic in r²SCAN, unlike the real metal; the moments lower that metal by about 40 meV per Y atom), ferromagnetic bcc Fe, ferromagnetic fcc Co (lower in r²SCAN than its usual form) and diamond Si.", "The relaxed crystal is itself among the listed phases, one from OQMD."]}, "run_times": {"relaxation_and_ground_state": ["The learned potential PET-OMat, first guess at the structure, which DFT may not use (6 atoms): 13 s on 4 vCPUs (AMD EPYC).", "r²SCAN single point, 2 runs (spin-polarised): 1.8 min (6 atoms, 96 k-points) and 2.4 min (12 atoms, 196 k-points, light settings) on 4 vCPUs (AMD EPYC).", "r²SCAN single point, 4 runs (spin-polarised, light settings): from 31 s (12 atoms, 216 k-points) to 4.4 min (24 atoms, 100 k-points) on 16 vCPUs (AMD EPYC), summing to 6.7 min.", "r²SCAN relaxation, 5 runs (spin-polarised): from 17 s (6 atoms, 384 k-points, 6 steps) to 95 s (12 atoms, 168 k-points, 12 steps) on 16 vCPUs (AMD EPYC), summing to 3.8 min.", "r²SCAN relaxation (6 atoms, 384 k-points, 6 steps): 18 s on 4 vCPUs (AMD EPYC).", "r²SCAN single point, 15 runs: from 9 s (6 atoms, 392 k-points, light settings) to 44 s (12 atoms, 196 k-points, spin-polarised, light settings) on 4 vCPUs (AMD EPYC), summing to 6.6 min.", "r²SCAN single point, 4 runs (spin-polarised): from 15 s to 37 s (both of those: 12 atoms, 200 k-points, light settings) on 16 vCPUs (AMD EPYC), summing to 99 s.", "r²SCAN relaxation, 5 runs (spin-polarised): from 3.9 min (12 atoms, 200 k-points, 8 steps) to 7.4 min (12 atoms, 192 k-points, 7 steps) on 16 vCPUs (AMD EPYC), summing to 24 min.", "r²SCAN relaxation, with its SCF unconverged (6 atoms, 300 k-points, spin-polarised): 46 s on 16 vCPUs (Intel Xeon).", "r²SCAN single point with band energies (6 atoms, 864 k-points, bands at 193 k-points, spin-polarised): 24 s on 16 vCPUs (AMD EPYC).", "Together these used 11 vCPU-hours."]}}